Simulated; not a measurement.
{"formula": "BaSb2B2O7", "space_group": "R32", "property": "point defect", "of": {"defect": "Be on B's site"}, "method": {"name": "HSE06 supercell at one k-point, with the atoms held where r²SCAN left them after a search in PBEsol, and corrected for its size", "program": "VASP 6.6.1, with our DFT code for the band gap and the permittivities, and pydefect 0.10.1 for the correction", "known_error": "Only two deep acceptors' levels were checked, which were 0.06 and 0.13 eV deeper than measured; it binds localised holes less deeply than our study in r²SCAN, by up to 2 eV in the widest gaps."}, "notes": ["Charges from +3 to −1 were calculated, in a supercell of 72 atoms whose images lie 10.2 Å apart. There, at one mean-value k-point, away from Γ, VASP relaxed 17 defect structures with PBEsol, and then, with r²SCAN, the best at each charge that the defect held. A relaxation stops, often at its first step in the second functional, once it is predicted to gain under 4 meV more in the first or 8 meV in the second, and that gain is counted. One that runs out of steps may have up to 50 meV left. The size correction (after Kumagai and Oba) uses a static permittivity of 12.1 to 14.1 by axis.", "Only the nearest neighbours are listed, so longer bonds may be left out.", "The remaining notes are on the crystal's structure and ground state.", "The gap in r²SCAN is typically 20 to 30% too narrow, by our tests."], "caution": "Some of these results are doubtful; see the notes after them.", "values": {"host_band_gap_eV": 3.59, "stable_charges": [0, -1], "further_charges_may_be_stable": true, "transition_levels": [{"charges": "0/-1", "above_valence_band_eV": null, "below_conduction_band_eV": null}]}, "structure": {"cell": {"a": 5.102, "c": 22.035}, "sites": [["Ba", "3a", 0, 0, 0], ["Sb", "6c", 0, 0, 0.209], ["B", "6c", 0, 0, 0.4337], ["O", "3b", 0, 0, 0.5], ["O", "18f", 0.0282, 0.5672, 0.0749]], "relaxed_in": "r²SCAN", "starting_structure": "a calculated one, made by putting other elements into a structure from the Materials Project or the Crystallography Open Database and relaxing it with the learned potential PET-OMat"}, "ground_state": {"method": "r²SCAN", "program": "our DFT code", "energy_above_hull_meV_per_atom": 8, "magnetic_order": "none"}, "notes_on_the_results": {"notes": ["VASP then ran HSE06 on two of the defect's structures and on the perfect cell, with the atoms held. Those are the states that were stable in r²SCAN or might become so, and the hybrid hasn't tested any other charge. The valence-band top is the perfect cell's highest level, moved by r²SCAN's step from its k-point to the true top, and the gap of 3.6 eV is HSE06's by our DFT code. These values leave out spin–orbit coupling, which hardly changes the ground state's gap.", "As the Fermi level rises through the gap, the defect's charge goes from 0 to −1. (0/−1) isn't settled: at a charge of 0, the study in r²SCAN, with self-interaction taken out, traps its hole, and the hybrid binds it less than that study does, and by under 0.6 eV if at all, on a structure from that study. It isn't known whether the defect can turn positive.", "Counting from the valence-band top, the study from r²SCAN's energies, in the same gap, has (0/−1) at 0.78 eV. That study's energy at a charge of 0 isn't plain r²SCAN's, whose self-interaction tends to spread a carrier. The trapped hole's energy is taken from its orbital, as calculated in the same structure without that carrier.", "At a charge of −1, it has 4 O at 1.62 Å, where B had 4 O at 1.48 Å.", "With self-interaction taken out, the study in r²SCAN traps a hole 0.78 eV from the valence-band top, at a charge of 0. Methods can differ by half an eV or more on such a carrier, even on one structure.", "These further numbers aren't settled. A state at a charge of 0 isn't counted, since a carrier is bound less than in r²SCAN with its self-interaction taken out. If it is counted, then by HSE06's own states, at 0 and −1, (0/−1) lies 0.24 eV above the valence-band top.", "No starting structure put a second hole into the first one's distortion, so a state with two may lie lower than any here, which would deepen its level or add one.", "HSE06 often makes so wide a gap too narrow, by a few tenths of an eV or, in the widest, by over 2 eV, so levels may lie further from one edge or both than is given, and one just inside the true gap may be missed."]}, "run_times": {"this_property": ["Our DFT code, r²SCAN single point (12 atoms, 64 k-points): 6 s on 4 vCPUs (AMD EPYC).", "Our DFT code, HSE06 single point with band energies (12 atoms, 64 k-points, bands at 4 k-points): 79 s on 16 vCPUs (Intel Xeon).", "Our DFT code, r²SCAN single point with band energies (12 atoms, 108 k-points, bands at 4 k-points): 10 s on 4 vCPUs (Intel Xeon).", "Our DFT code, r²SCAN DFPT Γ-point phonons, permittivity and Born charges with their ground state (12 atoms, 64 k-points, further k-points of its own for the field's response): 96 s on 4 vCPUs (Intel Xeon Platinum 8175M).", "Our DFT code, r²SCAN DFPT Γ-point phonons with their ground state (12 atoms, 196 k-points): 26 s on 16 vCPUs (Intel Xeon).", "pydefect, finite-size charge corrections, 26 runs: 2 to 5 s each on 4 vCPUs, summing to 66 s.", "Its runs, timed or not, include those on the perfect crystal, and the semilocal search for the defect's structures."]}}